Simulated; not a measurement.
{"formula": "WSi2", "space_group": "P6_222", "property": "point defect", "of": {"defect": "N on Si's site"}, "method": {"name": "r²SCAN supercell at one k-point, searched from several starting structures in PBEsol, corrected for its size, and set against HSE06's band edges", "program": "VASP 6.6.1, with our DFT code for the band edges and the permittivity, and pydefect 0.10.1 for the correction", "known_error": "Twenty donors' levels were 0.15 eV from measured ones on average, but the seven deeper than 0.1 eV were 0.4 off and the worst 1.4; formation energies were 0.5 eV off for Schottky and Frenkel pairs, nearly all in halides, and a like calculation of neutral oxygen vacancies was 0.8 eV off."}, "notes": ["Charges from +1 to −3 were calculated, in a supercell of 72 atoms whose images lie 10.3 Å apart. There, at one mean-value k-point, away from Γ, VASP relaxed 17 defect structures with PBEsol, and then, with r²SCAN, the best at each charge that the defect held. A relaxation stops, often at its first step in the second functional, once it is predicted to gain under 4 meV more in the first or 8 meV in the second, and that gain is counted. One that runs out of steps may have up to 50 meV left. The size correction (after Kumagai and Oba) uses a static permittivity of 48 to 52 by axis.", "N₂ is taken as no richer than at 1000 K and 1 bar, and all else is at 0 K.", "Only the nearest neighbours are listed, so longer bonds may be left out.", "The remaining notes are on the crystal's structure and ground state.", "A real form can lie above another if it is made at high pressure or temperature. DFT can also misrank two forms, as r²SCAN puts rutile above anatase, and hcp Co above bcc.", "In an intermetallic compound, boride, carbide or silicide of a transition metal, the gap in r²SCAN can be too wide as well as too narrow."], "values": {"host_band_gap_eV": 0.44, "stable_charges": null, "transition_levels": [{"charges": "-2/-3", "above_valence_band_eV": null, "below_conduction_band_eV": null}], "formation_energy_with_fermi_level_at_valence_band_top_eV": {"-2": null, "-3": 4.77}, "formation_energy_with_fermi_level_in_mid_gap_eV": null, "growth_for_these_energies": {"favours_the_defect": "most", "chemical_potentials_from_elements_at_0_K_eV": {"N": -2.15, "Si": -0.13}, "in_equilibrium_with": ["solid W₃Si₄ from Alexandria", "solid Si₃N₄ from the Materials Project"]}}, "structure": {"cell": {"a": 4.58, "c": 6.609}, "sites": [["W", "3c", 0.5, 0, 0], ["Si", "6i", 0.1636, 0.3272, 0]], "relaxed_in": "r²SCAN", "starting_structure": "a calculated one from the Materials Project"}, "ground_state": {"method": "r²SCAN", "program": "our DFT code", "energy_above_hull_meV_per_atom": 72, "magnetic_order": "none"}, "notes_on_the_results": {"notes": ["Aligned by the mean electrostatic potential, HSE06's valence-band top lies 0.16 eV below r²SCAN's, and its conduction-band bottom 0.13 eV above r²SCAN's, whose gap is 0.15 eV with the supercell's settings. These values leave out spin–orbit coupling, which narrows the ground state's gap by 0.02 eV. Unless it is said below, a deep level stays put while those edges move, so its depth changes by that edge's shift.", "The level (−2/−3) isn't settled: at a charge of −2, its hole might trap itself in so polar a crystal, and no distortion that would trap it was calculated. Whatever that state's energy, the charges −1 and −3 cross 0.32 eV above the valence-band top and 0.12 eV below the conduction-band bottom. It isn't known whether the defect can turn positive.", "At a charge of −1, it has 1 Si at 1.72 Å and 3 W at 2.01 to 2.23 Å, where Si had 5 Si at 2.56 to 2.67 Å and 5 W at 2.58 to 2.67 Å, and lies 1.2 Å off the site. At a charge of −3, it has 3 Si at 1.77 to 2.41 Å and 2 W at 2.01 to 2.23 Å, where Si had 5 Si at 2.56 to 2.67 Å and 5 W at 2.58 to 2.67 Å, and lies 1.6 Å off the site.", "These further numbers aren't settled. A state at a charge of −2 isn't counted, since a carrier might trap itself more deeply. If it is counted, then by r²SCAN's own states, at −1, −2 and −3, (−1/−2) lies 0.16 eV below the conduction-band bottom, and (−2/−3) lies 0.08 eV below the conduction-band bottom. With a calculated band mass of 0.47 free-electron masses, a hydrogen-like model would bind the hole at a charge of 0 by under 0.01 eV.", "By a count of its electrons it could be a donor, but no run at a positive charge gave a state that is counted. r²SCAN's valence band lies above HSE06's, and may cover a donor level. So any level near that band may be wrong, and a positive charge may be stable. Whether a charge more positive than −2 is stable isn't known, since that turns on an energy that this method can't give.", "These numbers aren't settled, and are only for information. The charges that came out stable are 0, −1 and −3. With the Fermi level at the valence-band top, the formation energy came out at 4.14 eV or less at a charge of 0, 4.14 eV at −1 and 4.75 eV or less at −2. A bound isn't a run's energy, but that of the next charge with a weakly bound carrier added. Counted from the valence-band top, the runs put the level (−1/−3) at 0.32 eV. In mid-gap the formation energy came out at 3.92 eV.", "The remaining notes are on the crystal's structure and ground state.", "The crystal lies 72 meV per atom above another structure of this formula, a measured one (COD 1532195) in space group I4/mmm."]}, "run_times": {"this_property": ["Our DFT code, r²SCAN single point (9 atoms, 100 k-points): 5 s on 4 vCPUs (AMD EPYC).", "Our DFT code, HSE06 single point with band energies (9 atoms, 144 k-points, bands at 3 k-points): 39 s on 16 vCPUs (AMD EPYC).", "Our DFT code, r²SCAN single point with band energies (9 atoms, 245 k-points, bands at 4 k-points): 7 s on 4 vCPUs (AMD EPYC).", "Our DFT code, r²SCAN DFPT Γ-point phonons, permittivity and Born charges with their ground state (9 atoms, 245 k-points, 700-point k-mesh for the density and further k-points of its own for the field's response): 25 s on 16 vCPUs (AMD EPYC).", "pydefect, finite-size charge corrections, 18 runs: 2 to 3 s each on 4 vCPUs, summing to 41 s.", "Its runs, timed or not, include those on the perfect crystal, and any on an element, but not those behind its hull of competing phases."]}}